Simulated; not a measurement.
{"property": "core-level binding energies and their shifts (XPS)", "surface": "bare α-Al₂O₃(0001)", "species": "CH3F (fluoromethane), adsorbed whole. Its F is bonded to 1 Al of the surface.", "structure_from": "r²SCAN+rVV10 in our DFT code relaxed it, after a search with a learned potential. It's the lowest structure found in which the adsorbate stays whole, and its reactions, which may lead lower, weren't searched for. In that functional it lies at -1.08 eV from the clean slab and the free adsorbate.", "series": ["Core levels after adsorption of the fluoromethanes on bare α-Al₂O₃(0001), changing the number of F", "Core levels after adsorption of compounds of C on bare α-Al₂O₃(0001), changing the ligands", "Core levels after adsorption of CH3F on bare oxides, changing the oxide", "Core levels after adsorption of CH3F on α-Al₂O₃(0001), changing how the surface is ended"], "slab": "The slab was cut from the bulk crystal, with 4 Al–O₃–Al layers, of which the lowest is held. Its back is bare and relaxed. Here its cell has 56 Al, 84 O, C, 3 H and F in all, on 1.37 nm², which makes 0.73 of the added species per nm².", "definition": "A binding energy is the energy that takes one electron out of that atom's core shell, with the other electrons relaxed and the nuclei held, as in the main line of an X-ray photoelectron spectrum (XPS). It counts from the clean face's vacuum level, with the substrate's own lines held where they are on the clean face, as spectra are aligned in practice. A measured spectrum counts from the sample's Fermi level, and so lies several eV lower, so it's the distances between the lines here, the substrate's included, that compare with one. A shift is this line less the other, so that a positive one is a higher binding energy. Its initial-state part is the change in the depth of the shell's Kohn–Sham level without a hole, and its final-state part is the rest, which is negative where the hole is better screened. Satellites, multiplets and vibrations are left out.", "method": "Plane-wave PAW DFT in VASP 6.6.1, in r²SCAN, HSE06 and PBEsol, all on that one structure, with a cutoff of 450 eV, real-space projectors, Gaussian smearing of 0.05 eV, the Γ point, and the Coulomb kernel cut off across the vacuum. The PAW files are Al_GW, O, C, H and F. Each energy is the difference of two self-consistent total energies, with and without the hole (ΔSCF). The hole is spherical and has no spin, and the rest of the core is frozen. The runs have no spin. The electron leaves the slab. Our own classical correction turns the thin slab, with a hole in every cell, into a thick solid with one hole. It treats the hole as a charge in a layered dielectric (after Komsa and Pasquarello, Phys. Rev. Lett. 110, 095505, 2013), whose permittivity is the slab's own answer to a field in r²SCAN. With a hole the bands' fillings are held, with few or no empty bands, so VASP's warnings of too few bands and of their order are expected. The energy is minimised until a step gains under 3 meV, or for at most 16 steps (twice, if those still gain over 30), in PBEsol from the ground state's orbitals, and then in each other functional from the last one's. That aims at the state which grows out of the ground state, though where the hole pulls an empty level down, electrons can drift into it. Charges are Bader's, from critic2, and count the hole's own. They're only a rough guide to a shift, since a hole makes its atom's basin swell, and the border between two atoms of one element moves easily. So a species' gain of Bader electrons overstates what the hole draws from the slab, most of all where its atom is bonded to the surface. A bond here is a distance within about 0.4 Å of the sum of two covalent radii.", "scale": "The calculation gives only differences, so each functional is made to match one measured line of each element, which no shift depends on: F 1s at 694.31 eV in HF gas (as given by Beach, 1985); C 1s at 290.84 eV in CH4 gas (as given by Wang and Chong, 2025); Al 2p3/2 at 72.7 eV from the Fermi level in aluminium (as given by Preobrajenski et al., 2021), with HSE06 made to match r²SCAN on AlCl3 gas instead; O 1s at 539.9 eV in H2O gas (as given by Ozaki et al., 2016). ", "known_errors": "Our lab check was on OH, water and small molecules on oxides, half of them on TiO₂. r²SCAN missed 14 measured shifts between two lines of one element in one sample by 0.30 eV on average, or 11% of their mean size (HSE06 by 0.31 eV and PBEsol by 0.29 eV), and by 1.1 at most, and had the right sign in 14 of the 14 of 0.2 eV or more. It missed 4 distances between lines of unlike elements by 0.34 eV on average, or 0.16% (HSE06 by 0.26 eV and PBEsol by 0.53 eV), and by 0.5 at most. That met our own marks. It had no case like this one, with such a species on this sort of substrate, so these values' errors may be larger. The scale of Al is set in a metallic crystal, and carries over to other materials less well. On such scales r²SCAN's binding energies of gases were off from measurements by -0.1 to +0.1 eV for Sn, -1.2 to -0.3 eV for Ti, -1.1 to -0.3 eV for Cr, +0.3 to +0.4 eV for Fe and +0.2 to +0.9 eV for Co (at most 0.3%), and no other element was tested. A distance between such a line and another element's has that error too, and shifts between like compounds should be surer. On the molecules by which we chose the PAW files, r²SCAN's shifts differed on average from those of all-electron PySCF, whose whole core relaxes, by 0.03 eV for F (3%; 8 molecules; 0.01 eV in the final-state part alone), 0.05 eV for C (1%; 10 molecules; 0.03 eV in the final-state part alone), 0.15 eV for Al (6%; 6 molecules; 0.09 eV in the final-state part alone) and 0.03 eV for O (2%; 8 molecules; 0.05 eV in the final-state part alone). In tests on a few insulators and semiconductors, a line moved by 0.03 eV on average and 0.16 at most with the holes twice as far apart, at the same coverage (21 holes, in PBEsol); by 0.03 eV on average and 0.10 at most with a thicker slab (9 holes, in PBEsol); by 0.01 eV on average and 0.08 at most with a finer k-mesh (15 holes, in PBEsol); by 0.03 eV on average and 0.13 at most with a cutoff of 600 eV and exact projectors (9 holes, in r²SCAN). Between our thin slabs of one compound, the distance of the substrate's own lines from each other varies by up to about 0.4 eV (0.7 in SrTiO₃). No shift of a surface species from a free molecule was checked against measurements, and such a one also has the error of the face's vacuum level. The lines are for this coverage, and include the field of the species in the other cells. In three PBEsol tests outside metals, a quarter of the coverage moved a line by 0.14 to 0.37 eV, or 14 to 27% of the species' change to the vacuum level. A line also depends on its structure: bonds 0.02 Å shorter moved one molecule's Hf 4f by 0.22 eV.", "substrate": {"about": "Its own lines are of a hole on one atom near the clean slab's middle, which is only 3 Å under its outermost atoms, moved by their initial-state shifts to the mean of that element's atoms there.", "binding_energy_eV": {"Al 2p3/2": {"r²SCAN": 78.69, "HSE06": 78.57, "PBEsol": 78.47}, "O 1s": {"r²SCAN": 535.34, "HSE06": 535.24, "PBEsol": 535.46}}, "electronic_permittivity_in_the_slab's_middle_in_r²SCAN": 3.2, "change_of_the_vacuum_level_from_the_clean_face's_in_r²SCAN_eV": -0.51}, "lines": [{"line": "F 1s", "atom": "F1", "which_is": "F in CH3F, bonded to C, and to Al of the surface", "atoms_like_it_with_itself": 1, "bond_lengths_ang": {"C": [1.46], "surface Al": [1.89]}, "height_over_the_clean_face's_outermost_heavy_atom_ang": 2.1, "doubt": "Its energy was slow to settle, probably as electrons drifted into a level that the hole pulls down. So every functional's value may include some or all of that transfer, and a measured line may be split, or lie higher. ", "binding_energy_eV": {"r²SCAN": 693.99, "HSE06": 693.96, "PBEsol": 694.0}, "shifts": [{"from": "free CH3F's F bonded to C", "eV": {"r²SCAN": 1.15, "HSE06": 1.14, "PBEsol": 1.04}, "initial-state_part_in_r²SCAN_eV": 2.69, "final-state_part_in_r²SCAN_eV": -1.54}], "in_r²SCAN": {"bader_charge_without_and_with_the_hole_e": [-0.71, 0.01], "species'_gain_of_bader_electrons_with_the_hole": 0.13, "correction_for_the_hole's_images_already_included_eV": 2.47}}, {"line": "C 1s", "atom": "C2", "which_is": "C in CH3F, bonded to 3 H and F", "atoms_like_it_with_itself": 1, "bond_lengths_ang": {"H": [1.08, 1.09, 1.09], "F": [1.46]}, "height_over_the_clean_face's_outermost_heavy_atom_ang": 2.6, "doubt": "Its energy was slow to settle, probably as electrons drifted into a level that the hole pulls down. So every functional's value may include some or all of that transfer, and a measured line may be split, or lie higher. ", "binding_energy_eV": {"r²SCAN": 293.33, "PBEsol": 293.21}, "shifts": [{"from": "free CH3F's C bonded to 3 H and F", "eV": {"r²SCAN": -0.27, "HSE06": -0.04, "PBEsol": -0.33}, "initial-state_part_in_r²SCAN_eV": 1.23, "final-state_part_in_r²SCAN_eV": -1.5}], "in_r²SCAN": {"bader_charge_without_and_with_the_hole_e": [0.35, -0.6], "species'_gain_of_bader_electrons_with_the_hole": 0.3, "correction_for_the_hole's_images_already_included_eV": 2.4}}, {"line": "Al 2p3/2", "atom": "Al3", "which_is": "surface Al bonded to 3 O, and to F of the species", "atoms_like_it_with_itself": 1, "bond_lengths_ang": {"O": [1.7, 1.71, 1.71], "species F": [1.89]}, "height_over_the_clean_face's_outermost_heavy_atom_ang": 0.2, "binding_energy_eV": {"r²SCAN": 78.91, "HSE06": 78.85, "PBEsol": 78.8}, "shifts": [{"from": "the substrate's own line", "eV": {"r²SCAN": 0.22, "HSE06": 0.28, "PBEsol": 0.33}, "initial-state_part_in_r²SCAN_eV": -0.3, "final-state_part_in_r²SCAN_eV": 0.52}], "in_r²SCAN": {"bader_charge_without_and_with_the_hole_e": [2.48, 2.98], "correction_for_the_hole's_images_already_included_eV": 2.2}}], "agreement_of_the_functionals": {"shifts_whose_sign_they_agree_on": 2, "shifts_whose_sign_they_disagree_on": 0, "other_shifts_within_0.1_eV_of_zero_in_one_or_more": 1, "their_mean_span": "0.17 eV, or 31% of the shifts' mean size"}, "clean_face's_top_atoms'_binding_energies_in_r²SCAN_eV": ["Al bonded to 3 O, 0.0 Å deep: 79.04", "Al bonded to 6 O, 1.0 Å deep: 78.19", "Al bonded to 6 O, 1.3 Å deep: 78.65"], "structure": {"about": "In Å, with z along the outward normal. The atoms with lines are numbered, and the rest of the species and the slab's nearest atoms follow.", "cell_ang": [[12.576, 0.0, 0.0], [-6.288, 10.891, 0.0], [0.0, 0.0, 21.0]], "atoms": ["F1 0.00 0.00 0.00", "C2 0.96 0.98 0.50", "Al3 -0.10 -0.15 -1.88", "H 0.78 1.89 -0.08", "H 1.94 0.56 0.31", "H 0.72 1.07 1.56", "O -1.37 -1.19 -2.29", "O 1.46 -0.72 -2.29", "O -0.35 1.49 -2.30", "O 2.21 1.90 -2.27", "Al -0.98 -2.71 -3.14", "Al -1.87 1.92 -3.14", "O 0.59 3.93 -2.27", "Al 2.59 0.38 -3.14", "O -1.61 0.49 -4.44", "O 0.13 -1.77 -4.44", "O 1.22 0.87 -4.44", "O -3.00 0.83 -2.27", "O 0.54 -3.14 -2.27", "Al -2.76 -0.65 -3.42", "Al 1.70 -2.20 -3.42", "Al 0.81 2.44 -3.43", "Al -0.09 -0.14 -5.29", "O 4.12 -0.03 -2.27"]}, "run_times": ["the ground state of a slab in VASP, in PBEsol and then r²SCAN and then HSE06, with its answer to a field (145 atoms): 1,943 s on 16 vCPUs (Intel Xeon).", "a core hole of a slab in VASP, in PBEsol and then r²SCAN and then HSE06, 3 runs (145 atoms): 898 to 2,088 s each on 16 vCPUs (AMD EPYC, Intel Xeon)."]}